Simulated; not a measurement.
{"formula": "SrCaB12", "space_group": "Fm-3m", "property": "electric field gradients and quadrupole couplings", "method": {"name": "r²SCAN", "program": "dft", "known_error": "In our tests on 74 crystals, 83 quadrupole couplings of various elements lay typically 10% from the measured ones, and within 25% four times in five, though small ones can be far off."}, "notes": ["The gradients are for atoms at rest. Vzz is the tensor's principal value of largest size. A coupling is the size of eQVzz/h, for the isotope's tabulated quadrupole moment Q (Stone, IAEA, INDC(NDS)-0833, 2021)."], "caution": "The crystal's structure or ground state is in some doubt; see the notes after the results.", "structure": {"cell": {"a": 8.327}, "sites": [["Sr", "4a", 0, 0, 0], ["Ca", "4b", 0.5, 0.5, 0.5], ["B", "48g", 0.1013, 0.25, 0.25]], "relaxed_in": "r²SCAN", "starting_structure": "a calculated one from the Alexandria database"}, "values": {"sites": {"Sr": {"Vzz_1e21_V_per_m2": 0.0}, "Ca": {"Vzz_1e21_V_per_m2": 0.0}, "B": {"Vzz_1e21_V_per_m2": -1.16, "asymmetry": 0.04, "Vzz_axis": "along ⟨100⟩ (towards a neighbouring B)", "isotope": "11B", "quadrupole_coupling_size_MHz": 1.14, "highest_NQR_line_MHz": 0.571}}}, "ground_state": {"method": "r²SCAN", "program": "dft", "energy_above_hull_meV_per_atom": 1, "magnetic_order": "none"}, "notes_on_the_results": {"notes": ["Among the atoms of B, Vzz lies along 3 different directions.", "By Löwdin's projections, B's p orbital along the axis of Vzz holds 0.93 electrons, and the two across it 0.78 each on average. These counts move charge from anions to cations, so they compare only between sites with like neighbours, and to about 0.03 electron. In our tests an imbalance of under 0.2 electron followed the gradient poorly.", "The remaining notes are on the crystal's structure and ground state.", "The ground state's bands, in r²SCAN, touch or overlap only slightly, and that functional can close a real gap."]}, "run_times": {"this_property": ["r²SCAN single point with electric field gradients, 2 runs (14 atoms): 5 s (9×9×9 k-mesh) and 7 s (11×11×11 k-mesh) on 4 vCPUs (AMD EPYC).", "r²SCAN single point (14 atoms, 9×9×9 k-mesh): 6 s on 4 vCPUs (AMD EPYC).", "Together these used 72 vCPU-seconds."]}}